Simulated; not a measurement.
{"formula": "K2CrS3", "space_group": "C2/c", "property": "magnetic ground state among collinear orders", "method": {"name": "r²SCAN+rVV10", "program": "dft", "known_error": "On insulators without a U in our tests, it told rightly whether a magnet has a net moment or is an antiferromagnet in 124 of 135, missed measured ordered moments by 0.4 μB on average, and gave an order to 9 of 22 that really have none. Its competing phases and elements may have used any of our builds. Put on one zero, their energies agreed within 0.13 meV per atom in nine of ten, but about one magnetic run in fifty ended in another state."}, "notes": ["The moments are spins alone, and a site's is that within a sphere whose radius is about 0.4 of its atom's shortest bond.", "A label such as S1 counts that element's sites, in the structure's order.", "Without a U, the gap in r²SCAN+rVV10 of a compound with moments on an open d shell can be several times too narrow."], "caution": "Some of these results are doubtful; see the notes after them.", "values": {"magnetic_order": "ferromagnetic", "kind_of_order_is_decided_in_this_method": false, "net_moment_μB_per_formula_unit": 2.0, "magnetisation_T": 0.16, "site_moments_μB": {"Cr": 1.96, "S1": -0.06, "S2": -0.08}, "list_of_orders": [{"order": "parallel spins", "energy_meV_per_magnetic_atom": 0}, {"order": "spins opposed in none of the Cr–Cr pairs at 3.47 Å, all at 6.80 Å and all at 7.01 Å", "energy_meV_per_magnetic_atom": 0.5}, {"order": "spins opposed in none of the Cr–Cr pairs at 3.47 Å, half at 6.80 Å and half at 7.01 Å", "energy_meV_per_magnetic_atom": 6.4}, {"order": "spins opposed in 1/4 of the Cr–Cr pairs at 3.47 Å, half at 6.80 Å and 3/4 at 7.01 Å", "energy_meV_per_magnetic_atom": 16.8}, {"order": "spins opposed in all of the Cr–Cr pairs at 3.47 Å, half at 6.80 Å and half at 7.01 Å", "energy_meV_per_magnetic_atom": 48}]}, "structure": {"cell": {"a": 11.412, "b": 8.157, "c": 6.474, "beta": 97.42}, "sites": [["K", "8f", 0.1583, 0.1592, 0.1926], ["Cr", "4e", 0, 0.5772, 0.25], ["S", "4e", 0, 0.8435, 0.25], ["S", "8f", 0.1308, 0.4571, 0.488]], "relaxed_in": "r²SCAN+rVV10", "starting_structure": "a calculated one from the Alexandria database"}, "ground_state": {"method": "r²SCAN+rVV10", "program": "dft", "energy_above_hull_meV_per_atom": 61}, "notes_on_the_results": {"notes": ["By their coarse meshes of k-points, the list's energies can be several meV off.", "The magnetic order is undecided, since the lowest states are too close to rank with confidence. One of them has opposed spins and no net moment, and the values are for another.", "This is the lowest state found from 12 collinear starts. The list's distances and energies, per Cr, are from rougher runs with fewer k-points, on the structure relaxed from parallel spins. With the full k-points, and relaxed only where that promised a gain, the best other state lies 0.5 meV per Cr higher. The gap depends on the order: in r²SCAN+rVV10 and on the same k-points, another state, with opposed spins and no net moment, has a gap that is 0.13 eV wider. The list leaves out further states, from +27 up."]}}